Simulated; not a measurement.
{"formula": "Mg8NiIn2", "space_group": "Immm", "property": "plasma frequency and Fermi velocity", "method": {"name": "r²SCAN", "program": "The DFT code and BoltzTraP2 26.3.1", "known_error": "In our tests on 28 metals, its plasma frequencies missed the measured ones by 13% in the median and were mostly too high, most of all in the magnets Fe and FeSn, at 1.7 and 2.6 times the measured."}, "notes": ["BoltzTraP2 interpolated the bands from 2800 irreducible k-points. The sums over the Fermi surface are at 300 K, without spin–orbit coupling. The plasma frequency is Drude's, unscreened. All electrons are taken to have one mean free path λ, which isn't calculated. Correlations that make electrons heavier are left out."], "structure": {"cell": {"a": 4.84, "b": 6.643, "c": 14.352}, "sites": [["Mg", "4g", 0, 0.229, 0], ["Mg", "4i", 0, 0, 0.1832], ["Mg", "8l", 0, 0.2441, 0.3703], ["Ni", "2b", 0, 0.5, 0.5], ["In", "4j", 0.5, 0, 0.3197]], "relaxed_in": "r²SCAN", "starting_structure": "a calculated one from the Alexandria database"}, "values": {"plasma_frequency_eV": 5.34, "rms_fermi_velocity_1e5_m_per_s": 8.05, "resistivity_times_mean_free_path_1e-16_ohm_m2": 14.9, "lowest_plasma_frequency_eV": 5.2, "highest_plasma_frequency_eV": 5.45, "resistivity_times_mean_free_path_along_best_axis_1e-16_ohm_m2": 14.4, "resistivity_times_mean_free_path_along_worst_axis_1e-16_ohm_m2": 15.3}, "ground_state": {"method": "r²SCAN", "program": "dft", "energy_above_hull_meV_per_atom": 24, "magnetic_order": "none"}, "notes_on_the_results": {"notes": ["The plasma frequency is 5.45 eV along c, 5.37 along a and 5.20 along b, with a root mean square of 5.34. On their own k-mesh, these sums have 0.35 states per eV and atom at the Fermi level.", "The resistivity times λ is 14.4 × 10⁻¹⁶ Ω m² along a, 15.2 along c and 15.3 along b, with a harmonic mean of 14.9."]}, "run_times": {"this_property": ["r²SCAN single point with band energies, 10 runs (11 atoms, 192 k-points): from 9 s (bands at 65 k-points) to 34 s (bands at 1,400 k-points) on 16 vCPUs (AMD EPYC), summing to 3.5 min.", "BoltzTraP2, band interpolation and Boltzmann transport, 5 runs (11 atoms): from 8 s (5 bands, 65 irreducible k-points) to 45 s (6 bands, 2,800 irreducible k-points) on 4 vCPUs (Intel Xeon), summing to 84 s.", "Together these used 61 vCPU-minutes."]}}